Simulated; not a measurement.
{"formula": "Y3AuC2", "space_group": "P6_3/mmc", "property": "band gap", "method": {"name": "HSE06, without phonons or spin–orbit coupling, but for the values that name the coupling", "program": "dft", "known_error": "In our tests on 27 semiconductors to which it gave under 1 eV, HSE06 missed the measured gap by 0.2 eV on average."}, "notes": ["The change that spin–orbit coupling makes to the gap is from HSE06 made self-consistent with it.", "In our tests on 16 gaps under 4 eV, HSE06 with the coupling was 0.2 eV narrower than measured on average, and it can be 1 eV narrower in an ionic crystal."], "caution": "Some of these results are doubtful; see the notes after them.", "structure": {"cell": {"a": 3.654, "c": 20.132}, "sites": [["Y", "2a", 0, 0, 0], ["Y", "4f", "1/3", "2/3", 0.1361], ["Au", "2b", 0, 0, 0.25], ["C", "4f", "1/3", "2/3", 0.5785]], "relaxed_in": "r²SCAN", "starting_structure": "a calculated one from the Open Quantum Materials Database"}, "values": {"band_gap_eV": 0.07, "gap_type": "direct", "valence_top_at": "M", "conduction_bottom_at": "M", "least_direct_gap_eV": 0.07, "band_gap_with_spin_orbit_eV": 0.0}, "ground_state": {"method": "r²SCAN", "program": "dft", "energy_above_hull_meV_per_atom": 72, "band_gap_eV": 0.0, "band_gap_with_spin_orbit_eV": 0.0, "magnetic_order": "none"}, "notes_on_the_results": {"notes": ["With the coupling, any gap is under 0.05 eV.", "The remaining notes are on the crystal's structure and ground state.", "The ground state's bands, in r²SCAN, touch or overlap only slightly, and that functional can close a real gap."]}, "run_times": {"this_property": ["HSE06 single point with band energies, 9 runs (12 atoms): from 22 s (36 k-points, bands at 5 k-points) to 82 s (72 k-points, bands at 5 k-points) on 16 vCPUs, summing to 6.1 min.", "HSE06+SOC single point with band energies (12 atoms, 72 k-points, bands at 2 k-points): 2.8 min on 32 vCPUs (AMD EPYC).", "Together these used 3.1 vCPU-hours."]}}